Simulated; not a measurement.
{"fragment": "HCOO", "formula": "CHO2", "covered_by": "CH2CHCHCH2*, 2 in the cell, or 1.8 a nm²", "face": "Mo(110)", "about": "Part of a network of reactions for the thermal atomic layer deposition of Mo on itself. The slab was cut from the crystal at rev-vdW-DF2's lattice (a = 3.149 Å), and is 6.7 Å thick, with its lowest 50% of atoms held. In rev-vdW-DF2's tests of this slab with Cl, CO and an adatom, a finer k-mesh than the energies' moved an energy of adsorption by up to 0.03 eV (1.5%), a wider cell (where the site was the same) by 0.02 eV (0.8%), and more held layers by 0.02 eV (0.9%), where the percentages are of those energies' mean size. ", "method": "Plane-wave PAW DFT in our DFT code. rev-vdW-DF2 made the structures and vibrations, from starts that learned potentials proposed, and r²SCAN+rVV10, optB88-vdW and RPBE are single points on those structures. optB88-vdW is close kin to rev-vdW-DF2, so their agreement shows little. RPBE has no dispersion, so it binds large fragments too weakly, to the slab and to each other. A star marks what is adsorbed. Energies are electronic, with no zero-point energy unless they say so. PET-MAD ran with D3 dispersion. The slab is Mo64, with its lowest 32 atoms held, in a cell of 1.12 nm² by 22.5 Å, with a dipole correction. Its k-mesh is 2×2 shifted for structures and 3×3 for energies, which are extrapolated from a Gaussian smearing of 0.2 eV. Each energy had a search for lower electronic states. rev-vdW-DF2's also tested for a magnet, and the other methods have spin only where it found one. In a bond or a structure the slab's atoms are marked (s) and the layer's (l), and z is from the slab's highest atom under the layer alone. Atoms count as bonded within 1.22 times the sum of their covalent radii plus 0.1 Å, and hollows of different stacking aren't told apart. Wavenumbers are with the slab held still, so by the reduced mass the stretch of a bond to one of its atoms is too low, by up to about half where that atom is much the lighter. The layer is held still too, so the stretch of a heavy atom's bond to one of its light atoms can be several times too low. The layer's copies are spectators, and whatever the equation names is added to them. Every structure has that same count, which stay whole on the slab but are arranged anew, and its energy is taken against the layer alone, as its own search arranged it, which needn't be the lowest way. What is added can squeeze the spectators into the rest of a small cell, which can cost more than on a wide face at this coverage. Only a metal atom that is added, bare or in a complex, may bond to spectators, and not if one of its ligands is their like. Any other bond to one counts as another species, and so as another step. Whether such a layer would form, or last at a process's temperature, isn't tested here.", "the_layer_alone_in_rev-vdW-DF2": {"copies_by_their_bonds": {"C to 2 Mo (×4); H to 1 Mo": 1, "C to 1 Mo; C to 2 Mo (×2); C to 3 Mo; H to 1 Mo (×2)": 1}}, "known_errors": ["Against 9 binding energies of H, O and small molecules on Ru, Rh and Ir, derived from measurements, the mean absolute error was 0.33 eV (29% of the mean size) in rev-vdW-DF2, 0.49 (43%) in r²SCAN+rVV10, 0.33 (29%) in optB88-vdW and 0.29 (25%) in RPBE. In rev-vdW-DF2, all of them were too strong. RPBE's error is mostly that of NH₃ and two alkanes, which it binds too weakly or not at all. In rev-vdW-DF2, 7 differences between them of over 0.2 eV (0.61 on average) were 25% off, and 100% had the right sign. So rev-vdW-DF2 missed our pass mark (0.2 eV and 25%, with differences under 50% off and 85% right in sign). Trends between faces are barely tested. No measured case had a halogen, a precursor or a large ligand, or was on Mo or a compound.", "That check is of clean faces. Among spectators only two values were checked, water's binding among O on Ru and CO's barrier to burning among O on Rh (with 0.44 of a layer, against the measured 0.5), and the mean absolute error was 0.18 eV (20% of the mean size) in rev-vdW-DF2, 0.33 (37%) in r²SCAN+rVV10, 0.18 (21%) in optB88-vdW and 0.27 (30%) in RPBE. These are too few for a pass.", "A lower arrangement may exist. A fragment that is no step's reactant has seldom had such a start.", "Of 161 random states and tops on covered faces, a search twice as long from another seed found one lower by over 0.1 eV for 29 (18%), by 1.12 eV at most, and only a higher one for 25. It found one for 1 of the 2 that had none.", "In 14 random cases with no spin in the narrower cells, VASP's r²SCAN+rVV10 gave the saddles' heights over their two ends within 0.008 eV of this program's on average (1.0% of their mean size), and 0.04 eV at worst."], "search": "The learned potential PET-MAD relaxed 72 starts, and then 32 changes to the lowest. Another learned potential relaxed the lowest again. DFT relaxed 5 of the proposed structures.", "reaction": "2 H2O(g) + CH4(g) → HCOO* + 3.5 H2(g)", "its_energy_eV": {"covered": {"rev-vdW-DF2": -0.28, "r²SCAN+rVV10": -0.25, "optB88-vdW": -0.38, "RPBE": 0.94, "range": "1.32 eV, 285% of their mean size (0.13 eV without RPBE)", "signs": "differ, but only by RPBE's"}, "clean": {"rev-vdW-DF2": -0.16, "r²SCAN+rVV10": -0.11, "optB88-vdW": -0.26, "RPBE": 0.98}}, "rise_from_the_clean_face_eV": {"rev-vdW-DF2": -0.13, "r²SCAN+rVV10": -0.15, "optB88-vdW": -0.12, "RPBE": -0.04, "range": "0.11 eV, 100% of their mean size (0.03 eV without RPBE)", "signs": "agree"}, "in_rev-vdW-DF2": {"bonded": "O to 2 Mo (×2); C to 2 Mo", "bonded_on_the_clean_face": "O to 2 Mo (×2); C to 2 Mo", "bonds_to_the_slab_Å": {"O1–Mo(s)": [2.17, 2.18], "C2–Mo(s)": [2.22, 2.69], "O4–Mo(s)": [2.17, 2.19]}, "own_bonds_Å": {"O1–C2": 1.38, "C2–H3": 1.1, "C2–O4": 1.37}, "bader_charge_e": -1.33, "bader_charges_e": {"O1": -1.11, "C2": 0.84, "H3": 0.06, "O4": -1.11}, "work_function_eV": {"the_layer_alone": 3.87, "with_it": 3.82}, "wavenumbers_cm-1": "144 215 244 346 377 469 590 801 1036 1069 1272 2992", "to_the_nearest_spectators_Å": ["O4–H(l) 2.71", "H3–H(l) 3.21"], "structure_Å": "O1 0.00 0.00 1.60; C2 0.24 1.34 1.80; H3 0.78 1.55 2.74; O4 -0.79 2.21 1.55; Mo(s) 1.39 -0.25 -0.05; Mo(s) -1.31 -0.28 -0.11; Mo(s) 0.63 2.43 -0.10; Mo(s) -2.20 2.29 -0.09; H(l) -1.83 4.48 2.61; H(l) 3.90 1.92 2.09"}, "run_times": ["a search for a fragment's layers with the learned potential PET-MAD (114 atoms): 840 s on 16 vCPUs (AMD EPYC).", "anneals by molecular dynamics, and relaxations with a learned potential, and not DFT (84 atoms): 120 s on one shared H100.", "relaxations with a learned potential, and not DFT, 2 runs (84 to 88 atoms): 1 to 2 s each on one shared H100.", "rev-vdW-DF2 relaxation of a slab in our DFT code, 9 runs (84 to 88 atoms): 75 to 144 s each on 16 vCPUs (AMD EPYC, Intel Xeon).", "rev-vdW-DF2 single point on a slab in our DFT code, with a search for lower electronic states, 4 runs (84 to 88 atoms): 33 to 390 s each on 16 vCPUs (AMD EPYC).", "a search for a fragment's poses with the learned potential PET-MAD (68 atoms): 319 s on 16 vCPUs (AMD EPYC).", "a search for a fragment's poses among spectators with the learned potential PET-MAD (88 atoms): 326 s on 16 vCPUs (Intel Xeon).", "r²SCAN+rVV10 single point on a slab in our DFT code, with a search for lower electronic states, 2 runs (84 to 88 atoms): 132 to 206 s each on 16 vCPUs (AMD EPYC).", "optB88-vdW single point on a slab in our DFT code, with a search for lower electronic states, 2 runs (84 to 88 atoms): 60 to 70 s each on 16 vCPUs (AMD EPYC).", "RPBE single point on a slab in our DFT code, with a search for lower electronic states, 2 runs (84 to 88 atoms): 57 to 64 s each on 16 vCPUs (AMD EPYC, Intel Xeon).", "rev-vdW-DF2 force constants of an adsorbate by finite differences in our DFT code (88 atoms): 334 s on 16 vCPUs (AMD EPYC)."]}